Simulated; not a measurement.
{"formula": "Cs2ZnRu(CN)6", "space_group": "Fm-3m", "property": "Bader charges", "method": {"name": "r²SCAN, with Bader's analysis of the density", "program": "our DFT code", "known_error": "In our tests on over 100 crystals, our DFT code's and VASP's mean charges of an element differed by 0.01 e in the median, and by about 0.3 e at most, in perchlorates, where our DFT code's match a calculation with all the electrons."}, "notes": ["A Bader charge is not an oxidation state: in a salt it's usually smaller, and in an alloy it also counts how the atoms share the space.", "Our own script averages the atoms' charges, and gives any maximum of the density on a bond between two like atoms of a non-metal or metalloid to those atoms.", "The remaining notes are on the crystal's structure and ground state.", "The gap in r²SCAN is typically 20 to 30% too narrow, by our tests."], "values": {"mean_charges_e": {"Cs": 0.92, "Zn": 1.44, "Ru": 1.06, "C": 0.8, "N": -1.52}, "mean_basin_volumes_Å3": {"Cs": 41.1, "Zn": 8.7, "Ru": 12.7, "C": 11.2, "N": 20.6}}, "structure": {"cell": {"a": 10.602}, "sites": [["Cs", "8c", 0.25, 0.25, 0.25], ["Zn", "4a", 0, 0, 0], ["Ru", "4b", 0.5, 0.5, 0.5], ["C", "24e", 0.3102, 0, 0], ["N", "24e", 0.2002, 0, 0]], "relaxed_in": "r²SCAN", "starting_structure": "a calculated one from the Materials Cloud three-dimensional crystals database, as copied in the data set Massive Atomic Diversity"}, "ground_state": {"method": "r²SCAN", "program": "our DFT code", "energy_above_hull_meV_per_atom": 0, "magnetic_order": "none"}, "run_times": {"this_property": ["Our DFT code, r²SCAN single point with Bader charges (16 atoms, 5×5×5 k-mesh): 25 s on 4 vCPUs (AMD EPYC)."]}}